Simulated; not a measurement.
{"conductor": "MoSi2 (C11b)", "grain_boundary": "asymmetric 60° boundary (-9 3 4)/(-5 -1 20)", "guest": "Mo in place of Si", "series": ["Mo in place of Si at the asymmetric 60° boundary (-9 3 4)/(-5 -1 20) of MoSi2 (C11b)", "3.32 guests per nm² at the asymmetric 60° boundary (-9 3 4)/(-5 -1 20) of MoSi2 (C11b)"], "method_of_the_energies": "Plane-wave PAW DFT in our DFT code, at 0 K, without vibrations or spin–orbit coupling. The periodic cell has 297 atoms, and two boundaries about 17 Å apart, which an inversion makes alike. r²SCAN relaxed its atoms (to 0.015 eV/Å, on a coarser mesh, and without the program's test for saddles) and its third vector. The energies are single points on a mesh of 16 k-points in the whole zone, in a single layer along the normal, with a Gaussian smearing of 0.15 eV extrapolated to none, and with the search for lower electronic states on. Those in PBEsol and RPBE are on r²SCAN's structures, scaled evenly to each method's own bulk volume. The plane waves fade out smoothly around 450 eV in r²SCAN, 450 eV in PBEsol and 450 eV in RPBE. The segregation energy is the mean cost of moving a guest to the boundary from the perfect crystal, so a negative one favours the boundary. In the perfect crystal the guest is the same antisite, which needn't be the way in which the crystal takes up that excess. It also started from a form that our separate search had found in another cell. That cell is fixed, and has 288 sites and 36 k-points. Any of the host's formula units that are gained or lost count at the bulk's energy. The clean boundary has the same cutoffs and k-points.", "method_of_the_resistance": "Landauer transmission at zero bias between two semi-infinite perfect crystals, from plane-wave PAW DFT in our DFT code, in r²SCAN, PBEsol and LAK (the meta-GGA of Lebeda, Aschebrock and Kümmel), all on one structure. The junction's potential comes from a slab of 510 atoms, with about 20 Å or more of each crystal, k-points that span 38 Å or more, a Gaussian smearing of 0.1 eV and no search for lower electronic states. Each crystal's potential comes from a bulk run of its own. The plane waves fade out smoothly around 450 eV in r²SCAN, 300 eV in PBEsol and 570 eV in LAK. The conductance per area, G, is averaged over the electrons' energies at 300 K, with the atoms at rest, and is summed over 114 inequivalent k-points in r²SCAN, on a fixed mesh of 16×14. With G₁ and G₂ the perfect crystals' ballistic conductances, the specific resistance is 1/G − (1/G₁ + 1/G₂)/2, a formula that takes the arriving electrons' directions to be randomised. 1 fΩ m² is 10⁻¹⁵ Ω m². The junction is one boundary of the periodic cell, cut midway to the next on each side, and not relaxed again. The program's second, refined self-consistent run was left out.", "structure_found_by": "The clean boundary is the lowest that r²SCAN relaxed after a search on learned potentials. Each of its repeats was given 4 guests. 4 independent searches, and one more from their best, made 8,379 trials on the learned PET-MAD-XS, many with annealing, that varied the guests' places and the host's atoms. The learned PET-MAD ranked the best, and another learned potential annealed the lowest again. r²SCAN relaxed 11 candidates, and this is the lowest that ended soundly, as the relaxation's mesh ranked them. No larger repeat was tried, and the search kept the boundary to a layer about 10 Å thick. The host could rebuild, so the added resistance includes any change of the host's own form, and the segregation energy any gain that the clean boundary's search had missed. A guest here is one more Mo atom and one Si atom fewer, on no fixed site.", "tests": "For three lone O and C atoms at such boundaries in Ru and Cu, finer meshes at the boundary changed the segregation energy by at most 0.025 eV (2.5%). A finer sum over k-points, with 15 Å of each crystal in place of 11, changed the added resistance by at most 3% of itself. Thicker grains weren't tested with a guest. Without one, grains about 1.7 times as thick changed the resistance by 7% in MoSi2, by 4% in Cu and by under 2% in seven other conductors. On 15 ordered grain boundaries in 11 conductors, 25 Å of each crystal in the slab changed the resistance by at most 0.5%. As a second code, SIESTA with TBtrans repeated 21 of our smaller general boundaries and faults in PBEsol, on the same structures and by the same formula. Of those, 9 had guests, and all were drawn at random. Our DFT code's whole resistance differed from SIESTA's by a median 0.9%, and by at most 19%.", "lab_check": "We found no usable measurement of what a known amount of an impurity adds to a boundary's resistance. On elemental metals' clean boundaries this method missed its lab check, as in earlier studies, since real polycrystals resisted up to several times as much. These energies haven't been compared with measurements.", "geometry": {"chosen": "At random, from the boundaries with unlike planes on the two sides that fit a small periodic cell, are turned by over 15° and lie over 10° from a symmetric one. It stands for a general boundary, but isn't a draw from a real film's.", "lower grain": {"plane": "(-9 3 4)", "along_x": "[-1 -3 0]"}, "upper grain": {"plane": "(-5 -1 20)", "along_x": "[-3 -5 -1]"}, "disorientation_deg": 60, "that_smallest_equivalent_rotation's_axis_from_the_boundary's_normal_deg": 64, "largest_strain_of_either_grain_in_the_plane_percent": 0.14, "r²SCAN_lattice_constants_A": [3.202, 3.202, 7.818]}, "doubts": ["The added resistance includes any change of the host's own form, which wasn't told apart from the guests' effect.", "Some of these results are doubtful; see the notes after them."], "guests_per_nm2": 3.32, "Mo_atoms_beyond_the_formula's_per_nm2": 5.0, "segregation_energy_eV": {"r²SCAN": -3.56, "PBEsol": -3.36, "RPBE": -3.27}, "resistance": {"r²SCAN": {"specific_resistance_fOhm_m2": 27.7, "conductance_per_fOhm_m2": 0.02814, "perfect_crystal's_ballistic_conductance_per_fOhm_m2": {"lower grain": 0.117, "upper grain": 0.138}, "percent_of_channels_reflected": {"lower grain": 76.0, "upper grain": 79.6}, "percent_that_must_reflect_for_want_of_a_channel_at_the_same_wavevector_of_this_cell": {"lower grain": 25.0, "upper grain": 36.0}, "change_in_the_resistance_on_every_other_k_point_percent": -2.0}, "PBEsol": {"specific_resistance_fOhm_m2": 22.6, "conductance_per_fOhm_m2": 0.03377, "perfect_crystal's_ballistic_conductance_per_fOhm_m2": {"lower grain": 0.129, "upper grain": 0.157}, "percent_of_channels_reflected": {"lower grain": 73.8, "upper grain": 78.5}, "percent_that_must_reflect_for_want_of_a_channel_at_the_same_wavevector_of_this_cell": {"lower grain": 18.0, "upper grain": 33.0}, "change_in_the_resistance_on_every_other_k_point_percent": -9.9}, "LAK": {"specific_resistance_fOhm_m2": 33.7, "conductance_per_fOhm_m2": 0.02351, "perfect_crystal's_ballistic_conductance_per_fOhm_m2": {"lower grain": 0.105, "upper grain": 0.121}, "percent_of_channels_reflected": {"lower grain": 77.7, "upper grain": 80.5}, "percent_that_must_reflect_for_want_of_a_channel_at_the_same_wavevector_of_this_cell": {"lower grain": 34.0, "upper grain": 42.0}, "change_in_the_resistance_on_every_other_k_point_percent": 10.3}}, "its_range_across_methods_as_percent_of_their_mean": 39.7, "resistivity_that_one_such_boundary_across_a_line_every_10_nm_would_add_uOhm_cm": {"r²SCAN": 277, "PBEsol": 226, "LAK": 337}, "the_clean_boundary": {"r²SCAN_energy_J_m2": 1.73, "specific_resistance_fOhm_m2": {"r²SCAN": 21.0, "PBEsol": 18.5, "LAK": 26.2}}, "added_resistance": {"fOhm_m2": {"r²SCAN": 6.6, "PBEsol": 4.1, "LAK": 7.5}, "as_percent_of_the_clean": {"r²SCAN": 31.6, "PBEsol": 22.2, "LAK": 28.6}, "agreement": "Every method has the resistance rise.", "fOhm_m2_on_every_other_k_point": {"r²SCAN": 5.9, "PBEsol": 2.6, "LAK": 7.8}}, "the_boundary": {"about": "In r²SCAN, against the perfect crystal with as many atoms, so that the excess volume and the changes in pairs include the change of composition. An atom is disturbed if its dozen or so nearest neighbours lie, as a root mean square, over 0.26 Å from their places on either side, where one of the wrong element counts as missing. A guest's neighbours reach to 1.25 times its shortest bond to another element, allowing for the atoms' sizes.", "the_guest_in_the_bulk": {"sort": "in an atom's place", "neighbours_A": [["Mo", 2.53], ["Mo", 2.61], ["Si", 2.61], ["Mo", 2.62], ["Mo", 2.63], ["Si", 2.64], ["Si", 2.69], ["Si", 2.69], ["Mo", 2.73], ["Si", 2.77], ["Si", 3.08], ["Si", 3.09]], "Voronoi_volume_A3": 13.9}, "with_the_guests": {"repeat's_area_A2": 120.6, "excess_volume_A3_per_A2": 0.35, "disturbed_atoms_per_nm2": 44.8, "thickness_of_their_layer_A": 7.5, "change_in_pairs_within_2.92_A_per_nm2": {"Si–Si": -17.4, "Si–Mo": -8.3, "Mo–Mo": 9.1}, "shortest_distances_A": {"Si–Si": {"here": 2.21, "in_the_bulk": 2.58}, "Si–Mo": {"here": 2.38, "in_the_bulk": 2.6}, "Mo–Mo": {"here": 2.59, "in_the_bulk": 3.2}}, "roomiest_hole's_distance_to_its_atoms_A": {"here": 2.18, "in_the_bulk": 1.73}}, "clean": {"repeat's_area_A2": 120.6, "excess_volume_A3_per_A2": 0.3, "disturbed_atoms_per_nm2": 37.3, "thickness_of_their_layer_A": 6.8, "change_in_pairs_within_2.92_A_per_nm2": {"Si–Si": -2.5, "Si–Mo": -14.9, "Mo–Mo": 0.8}, "shortest_distances_A": {"Si–Si": {"here": 2.27, "in_the_bulk": 2.58}, "Si–Mo": {"here": 2.43, "in_the_bulk": 2.6}, "Mo–Mo": {"here": 2.59, "in_the_bulk": 3.2}}, "roomiest_hole's_distance_to_its_atoms_A": {"here": 2.07, "in_the_bulk": 1.73}}}, "structure": {"repeat_in_the_plane_A": [[10.1225, 0.0, 0.0], [1.0175, 11.9165, 0.0]], "lower_crystal": {"fills_the_heights_below_A": 0.0, "vectors_A": [[10.1225, 0.0, 0.0], [1.0175, 11.9165, 0.0], [2.0227, -4.0297, 0.3325]], "atoms_A": [["Mo", 2.027, 6.045, -0.499], ["Si", 2.028, 8.631, -0.053], ["Si", 2.029, 11.172, 0.385]]}, "atoms_between_A": [["Si", 9.108, 3.292, 0.055], ["Mo", 7.089, 9.901, 0.162], ["Si", 4.053, 4.6, 0.281], ["Si", 2.034, 11.174, 0.381], ["Mo", 9.112, 5.872, 0.501], ["Si", 6.067, 0.572, 0.619], ["Si", 4.056, 7.144, 0.719], ["Mo", 1.015, 1.845, 0.825], ["Si", 9.109, 8.453, 0.945], ["Si", 6.068, 3.122, 1.057], ["Mo", 4.056, 9.726, 1.162], ["Si", 1.018, 4.431, 1.28], ["Si", 9.113, 11.002, 1.38], ["Mo", 6.073, 5.7, 1.497], ["Si", 3.039, 0.398, 1.602], ["Si", 1.023, 6.972, 1.707], ["Mo", 8.097, 1.674, 1.824], ["Si", 6.076, 8.28, 1.952], ["Si", 3.04, 2.948, 2.059], ["Mo", 1.022, 9.56, 2.143], ["Si", 8.093, 4.257, 2.276], ["Si", 6.074, 10.829, 2.383], ["Mo", 3.032, 5.529, 2.49], ["Si", 10.128, 0.23, 2.595], ["Si", 8.091, 6.804, 2.729], ["Mo", 5.055, 1.501, 2.822], ["Si", 3.044, 8.106, 2.944], ["Si", 10.136, 2.788, 3.025], ["Mo", 8.095, 9.386, 3.138], ["Si", 5.04, 4.078, 3.309], ["Si", 3.047, 10.658, 3.375], ["Mo", 10.119, 5.364, 3.486], ["Si", 7.082, 0.061, 3.585], ["Si", 5.054, 6.625, 3.743], ["Mo", 2.013, 1.326, 3.802], ["Si", 10.145, 7.931, 3.895], ["Si", 7.064, 2.608, 4.051], ["Mo", 5.067, 9.214, 4.165], ["Si", 2.035, 3.919, 4.302], ["Si", 10.14, 10.491, 4.346], ["Mo", 7.075, 5.185, 4.476], ["Si", 5.062, 11.809, 4.591], ["Si", 2.034, 6.449, 4.752], ["Mo", 9.127, 1.187, 4.782], ["Si", 7.104, 7.772, 4.975], ["Mo", 2.03, 9.044, 5.122], ["Si", 3.991, 2.456, 5.15], ["Si", 9.113, 3.736, 5.217], ["Si", 7.077, 10.332, 5.361], ["Mo", 4.063, 5.017, 5.473], ["Si", 2.05, 11.631, 5.604], ["Si", 9.069, 6.307, 5.758], ["Mo", 6.045, 0.984, 5.787], ["Si", 4.044, 7.539, 5.962], ["Si", 1.032, 2.281, 6.005], ["Mo", 9.166, 8.934, 6.043], ["Si", 6.04, 3.565, 6.296], ["Si", 4.048, 10.144, 6.4], ["Si", 9.184, 11.559, 6.453], ["Mo", 0.956, 4.86, 6.497], ["Si", 6.097, 6.115, 6.711], ["Mo", 3.037, 0.788, 6.763], ["Si", 0.975, 7.448, 6.897], ["Si", 8.043, 2.117, 7.068], ["Mo", 6.08, 8.731, 7.174], ["Si", 1.041, 10.021, 7.32], ["Mo", 8.134, 4.599, 7.368], ["Si", 6.024, 11.316, 7.624], ["Mo", 10.094, 0.684, 7.818], ["Si", 8.283, 10.016, 7.97], ["Si", 5.008, 1.982, 7.994], ["Mo", 3.022, 8.483, 8.047], ["Mo", 2.495, 3.058, 8.083], ["Si", 10.011, 3.236, 8.294], ["Mo", 2.556, 5.935, 8.419], ["Mo", 4.925, 4.516, 8.55], ["Mo", 7.107, 0.466, 8.675], ["Si", 9.927, 5.91, 8.69], ["Mo", 7.354, 6.549, 8.924], ["Si", 4.896, 7.103, 8.924], ["Mo", 9.971, 8.441, 9.151], ["Si", 4.895, 9.833, 9.335], ["Mo", 2.373, 10.588, 9.468], ["Si", 7.271, 8.851, 9.546], ["Si", 9.975, 10.978, 9.636], ["Si", 1.49, 1.164, 9.799], ["Mo", 3.91, 0.422, 9.818], ["Si", 8.945, 1.737, 10.001], ["Mo", 6.416, 2.49, 10.146], ["Si", 3.877, 2.982, 10.28], ["Si", 1.357, 3.711, 10.324], ["Mo", 8.918, 4.249, 10.509], ["Si", 6.437, 4.942, 10.562], ["Si", 3.822, 5.52, 10.729], ["Mo", 1.285, 6.164, 10.84], ["Si", 8.922, 6.858, 10.939], ["Mo", 3.827, 8.127, 11.128], ["Si", 6.316, 7.396, 11.135], ["Si", 1.367, 8.768, 11.146], ["Si", 8.923, 9.444, 11.377], ["Mo", 6.351, 10.0, 11.528], ["Si", 3.878, 10.721, 11.563], ["Si", 1.349, 11.375, 11.694], ["Si", 5.436, 0.674, 11.797], ["Mo", 7.916, 0.074, 11.807], ["Si", 2.873, 1.359, 12.023], ["Mo", 0.341, 2.025, 12.103], ["Si", 7.924, 2.647, 12.252], ["Si", 5.381, 3.284, 12.387], ["Mo", 2.841, 3.935, 12.489], ["Si", 10.435, 4.578, 12.567], ["Si", 7.903, 5.221, 12.723], ["Mo", 5.357, 5.849, 12.833], ["Si", 2.833, 6.521, 12.898], ["Si", 10.43, 7.174, 13.033], ["Mo", 7.902, 7.791, 13.176], ["Si", 5.353, 8.449, 13.236], ["Si", 2.831, 9.089, 13.343], ["Mo", 10.443, 9.733, 13.459], ["Si", 7.911, 10.372, 13.564], ["Si", 5.377, 11.027, 13.694], ["Mo", 2.848, 11.663, 13.804], ["Si", 9.422, 0.386, 13.87], ["Si", 6.882, 1.016, 14.012], ["Mo", 4.368, 1.663, 14.131], ["Si", 1.838, 2.295, 14.232], ["Si", 9.424, 2.956, 14.363], ["Mo", 6.896, 3.593, 14.48], ["Si", 4.36, 4.222, 14.578], ["Si", 1.824, 4.892, 14.7], ["Mo", 9.424, 5.525, 14.807], ["Si", 6.893, 6.164, 14.912], ["Si", 4.35, 6.816, 15.037], ["Mo", 1.829, 7.462, 15.138], ["Si", 9.428, 8.099, 15.233], ["Si", 6.883, 8.747, 15.369], ["Mo", 4.356, 9.382, 15.469], ["Si", 1.835, 10.028, 15.558], ["Si", 9.419, 10.677, 15.693], ["Mo", 6.895, 11.313, 15.805], ["Si", 3.353, 0.03, 15.895], ["Si", 0.809, 0.684, 16.025], ["Mo", 8.408, 1.326, 16.124], ["Si", 5.884, 1.955, 16.231], ["Si", 3.343, 2.607, 16.361], ["Mo", 0.818, 3.256, 16.456], ["Si", 8.414, 3.891, 16.562], ["Si", 5.87, 4.541, 16.699], ["Mo", 3.346, 5.184, 16.795]], "upper_crystal": {"fills_the_heights_above_A": 16.844, "vectors_A": [[10.1225, 0.0, 0.0], [1.0175, 11.9165, 0.0], [2.5322, 1.9283, 0.3319]], "atoms_A": [["Mo", 3.346, 5.184, 16.795], ["Si", 2.333, 6.128, 19.021], ["Si", 1.338, 7.056, 21.208]]}}, "notes_on_the_results": {"doubts": ["This crystal has few states at its Fermi level, so a defect's energy settles slowly with the cell. Neither the bulk's cell nor the boundary's is shown to be large enough for the segregation energy.", "This conductor has so few channels that over a quarter find none across the boundary at the same wavevector of this repeat. A boundary with no short repeat may resist quite differently.", "In r²SCAN, PBEsol and LAK: a crystal has few channels. ", "Of the clean boundary. In LAK: the sum over k-points may be over 5% off."]}, "run_times": ["search for the boundary's low forms, on the learned potentials PET-MAD-XS and PET-MAD, 5 runs: 6,723 to 6,838 s each on 32 vCPUs (AMD EPYC, Intel Xeon).", "anneals by molecular dynamics, and relaxations with a learned potential, and not DFT (297 atoms): 521 s on one shared H100.", "r²SCAN relaxation of a form of the boundary, in our DFT code, 11 runs (297 atoms): 273 to 1,414 s each on 16 vCPUs (AMD EPYC, Intel Xeon, Intel Xeon 6975P-C).", "r²SCAN relaxation of the guest in the perfect crystal, in our DFT code, 2 runs (288 atoms): 18 to 22 s each on one H100.", "r²SCAN single point of the perfect supercell, in our DFT code, 2 runs (288 atoms): 12 to 54 s each on one H100.", "r²SCAN single point of the guest in the perfect crystal, in our DFT code, 2 runs (288 atoms): 98 to 148 s each on one H100.", "PBEsol relaxation of the bulk, in our DFT code (3 atoms): 36 s on 16 vCPUs (AMD EPYC).", "PBEsol single point of the guest in the perfect crystal, in our DFT code (288 atoms): 56 s on one H100.", "PBEsol single point of the perfect supercell, in our DFT code (288 atoms): 28 s on one H100.", "RPBE relaxation of the bulk, in our DFT code (3 atoms): 35 s on 16 vCPUs (AMD EPYC).", "RPBE single point of the guest in the perfect crystal, in our DFT code (288 atoms): 58 s on one H100.", "RPBE single point of the perfect supercell, in our DFT code (288 atoms): 27 s on one H100.", "r²SCAN single point of the bicrystal with its guests, in our DFT code (297 atoms): 5,769 s on 32 vCPUs (AMD EPYC 9755).", "r²SCAN single points of the grains' perfect crystals, in our DFT code (3 atoms): 10 s on one H200.", "PBEsol single point of the bicrystal with its guests, in our DFT code (297 atoms): 992 s on 32 vCPUs (AMD EPYC).", "PBEsol single points of the grains' perfect crystals, in our DFT code (3 atoms): 12 s on one H200.", "RPBE single point of the bicrystal with its guests, in our DFT code (297 atoms): 2,923 s on 32 vCPUs (Intel Xeon).", "RPBE single points of the grains' perfect crystals, in our DFT code (3 atoms): 15 s on one H200.", "r²SCAN single point of the bicrystal, in our DFT code (297 atoms): 92 s on one H200.", "PBEsol single point of the bicrystal, in our DFT code (297 atoms): 47 s on one H200.", "RPBE single point of the bicrystal, in our DFT code (297 atoms): 51 s on one H200.", "r²SCAN transmission in our DFT code, 2 runs (510 atoms): 484 s each on one H100.", "PBEsol transmission in our DFT code, 2 runs (510 atoms): 428 to 451 s each on one H100.", "LAK transmission in our DFT code (510 atoms): 1,649 s on one H100.", "LAK transmission in our DFT code (510 atoms): 513 s on one H200."]}